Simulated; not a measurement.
{"material": "amorphous Si₈₄Zr₁₆ oxynitride with 29% N", "family": "silicate glasses and oxynitrides", "design": {"base": "Si", "second": "Zr", "second_percent": 16, "third": null, "third_percent": 0, "fourth": null, "fourth_percent": 0, "nitrogen": 29}, "nominal_atomic_percent": {"N": 18.44, "O": 45.15, "Si": 30.58, "Zr": 5.83}, "method": "One cell of this glass, which learned potentials quenched from the melt and DFT then relaxed. One cell's values scatter about the glass's. Springs kept the hot anions from pairing. So fast a quench leaves more disorder than a real glass has, and the composition may really crystallise or unmix. VASP then calculated the cells in r²SCAN+rVV10 at one k-point, without spin. A learned potential proposes how the ions follow a strain or a field, and directions in which it slides are pinned. That can leave one cell's modulus a fifth too high. The moduli are Voigt's averages, an upper bound. Neighbours are counted within 1.32 times the cation's usual distance to its three nearest anions, and their means are over the cations. The mean bond length averages each kind of bond's median. The formation energy is from the elements' crystals and molecules, with no correction. The electrons' responses are plain r²SCAN's. The spectrum is of independent electrons on a finer mesh, with the empty bands raised by HSE06's shift. Tauc's line is fitted where α is 30,000 to 200,000 per cm, and no gap is given where it ends well below the cells' lowest transitions. The index is at 633 nm, from ε∞ in a finite field, with that spectrum's dispersion.", "check_against_measurements": {"summary": "Against measurements on dense films and bulk glasses of oxides and oxynitrides, this method's mean error, and its root-mean-square error in a change, were: density 1% low and 5% (45 cases); Young's modulus 18% low and 21% (29 cases); index 1% high and 3% (34 cases); dielectric constant κ 3% low and 37% (76 cases); Tauc gap 13% low and 23% (31 cases, and 1 with no value). Over amorphous materials of all sorts, they were 1% high and 2% for 50 bond lengths, and 1% high and 13% for 53 coordination numbers. No formation energy or thermal conductivity was compared.", "properties": {"density": {"bar": "met", "least_change_taken_as_resolved": "12%"}, "Young's modulus": {"bar": "missed, with an error in a change of 21% (23% among films), against a bar of 11% and 64% for predicting no change", "least_change_taken_as_resolved": "26%"}, "refractive index": {"bar": "missed, with an error in a change of 4.1% among films, against a bar of 3.5% and 19% for predicting no change", "least_change_taken_as_resolved": "7%"}, "dielectric constant κ": {"bar": "missed, with an error in a change of 37% (45% among films), against a bar of 15% and 90% for predicting no change", "least_change_taken_as_resolved": "57%"}, "Tauc gap": {"bar": "missed, with an error in a change of 23%, against a bar of 9% and 39% for predicting no change", "least_change_taken_as_resolved": "26%"}, "mean bond length": {"bar": "missed, with an error in a change of 2.7% among films, against a bar of 2% and 22% for predicting no change", "least_change_taken_as_resolved": "4%"}, "mean coordination number": {"bar": "missed, with an error in a change of 13% (15% among films), against a bar of 10% and 69% for predicting no change", "least_change_taken_as_resolved": "17%"}}}, "atoms_in_the_cell": {"N": 18, "O": 45, "Si": 30, "Zr": 6}, "density_g_per_cm3": 3.271, "youngs_modulus_gpa": 135.118, "mean_coordination": 4.333, "mean_bond_length_angstrom": 1.769, "formation_energy_ev_per_atom": -2.45, "static_dielectric_constant": 7.786, "refractive_index": 1.817, "tauc_gap_ev": 4.244, "bulk_modulus_gpa": 83.275, "shear_modulus_gpa": 54.945, "electronic_dielectric_constant": 3.217, "hse06_gap_between_levels_at_gamma_ev": 3.334, "failures": [], "structure_from_the_learned_potential": {"cubic_cell_side_angstrom": 10.65, "positions_angstrom": {"N": [[6.068, 4.541, 7.575], [7.771, 7.359, 4.296], [6.923, 6.266, 1.958], [9.941, 1.314, 2.591], [8.505, 9.621, 9.978], [9.831, 7.198, 9.085], [8.254, 8.93, 2.208], [3.388, 1.308, 4.543], [10.35, 3.032, 8.069], [2.724, 9.34, 0.071], [5.926, 4.282, 10.258], [0.654, 4.717, 5.806], [0.583, 0.269, 0.723], [9.164, 0.487, 7.645], [1.94, 7.573, 2.251], [3.267, 9.632, 3.848], [1.876, 6.799, 10.033], [6.153, 8.507, 0.451]], "O": [[0.971, 5.142, 3.151], [10.62, 4.796, 10.254], [8.317, 4.29, 9.222], [9.716, 6.629, 2.298], [1.512, 2.89, 4.264], [0.404, 7.435, 4.34], [7.733, 1.44, 3.831], [9.583, 3.571, 3.937], [3.695, 3.569, 0.509], [8.541, 8.879, 7.287], [4.852, 7.974, 2.887], [3.672, 5.039, 8.852], [4.503, 7.505, 9.213], [5.675, 0.22, 3.123], [1.712, 10.398, 6.371], [6.452, 9.103, 8.486], [2.222, 2.856, 7.289], [4.26, 2.51, 8.871], [6.857, 4.728, 5.133], [5.838, 2.266, 6.016], [3.005, 6.817, 7.334], [6.243, 2.769, 2.183], [3.616, 3.514, 2.932], [0.101, 8.367, 0.644], [9.703, 2.5, 0.105], [2.168, 0.967, 9.153], [0.815, 10.378, 4.127], [1.03, 5.382, 8.048], [3.743, 4.139, 5.422], [9.074, 9.867, 4.668], [6.929, 6.59, 9.196], [6.139, 10.261, 5.772], [9.956, 1.614, 5.519], [6.716, 0.766, 8.048], [0.486, 9.615, 9.046], [7.238, 0.493, 1.161], [4.481, 6.225, 1.106], [0.027, 7.903, 6.742], [4.09, 0.715, 7.2], [3.069, 6.979, 4.692], [3.562, 1.154, 1.849], [8.443, 6.275, 6.704], [8.196, 3.044, 6.641], [1.399, 2.755, 1.407], [5.864, 6.935, 6.038]], "Si": [[0.44, 4.092, 4.26], [5.681, 0.805, 6.79], [0.579, 6.692, 2.923], [1.85, 8.067, 0.589], [0.935, 3.894, 7.283], [3.271, 7.981, 3.404], [3.203, 6.626, 8.99], [9.721, 3.609, 9.59], [0.079, 1.795, 1.165], [7.517, 9.552, 0.761], [2.26, 10.625, 4.866], [3.116, 1.683, 8.074], [4.039, 0.387, 3.235], [7.813, 10.135, 8.335], [1.609, 10.385, 10.078], [2.981, 2.667, 1.652], [7.279, 6.313, 5.508], [8.213, 7.191, 2.648], [6.032, 7.943, 9.471], [6.769, 1.314, 2.478], [9.301, 1.956, 3.987], [0.453, 6.086, 9.429], [6.87, 4.967, 9.039], [5.58, 7.324, 1.567], [3.129, 2.996, 4.44], [9.992, 8.774, 9.863], [6.733, 3.574, 6.346], [4.412, 3.837, 9.711], [9.261, 7.434, 7.485], [9.35, 2.027, 7.071]], "Zr": [[10.406, 9.946, 2.441], [7.233, 9.415, 4.346], [5.66, 4.6, 1.594], [1.396, 6.659, 5.908], [4.545, 5.585, 6.555], [10.308, 10.037, 6.269]]}}, "structure_relaxed_by_dft": {"cubic_cell_side_angstrom": 10.623, "positions_angstrom": {"N": [[6.058, 4.544, 7.553], [7.767, 7.329, 4.276], [6.894, 6.254, 1.941], [9.917, 1.282, 2.593], [8.486, 9.597, 9.951], [9.811, 7.172, 9.08], [8.242, 8.884, 2.185], [3.395, 1.311, 4.539], [10.324, 3.012, 8.058], [2.733, 9.323, 0.074], [5.916, 4.27, 10.239], [0.63, 4.694, 5.786], [0.583, 0.26, 0.732], [9.131, 0.477, 7.602], [1.953, 7.554, 2.257], [3.271, 9.608, 3.863], [1.872, 6.776, 10.026], [6.128, 8.507, 0.44]], "O": [[0.997, 5.127, 3.144], [10.614, 4.759, 10.244], [8.309, 4.302, 9.19], [9.702, 6.584, 2.283], [1.506, 2.866, 4.246], [0.388, 7.419, 4.328], [7.708, 1.449, 3.833], [9.554, 3.566, 3.89], [3.665, 3.56, 0.483], [8.528, 8.849, 7.276], [4.854, 7.953, 2.89], [3.68, 5.046, 8.811], [4.49, 7.498, 9.177], [5.664, 0.207, 3.111], [1.705, 10.405, 6.384], [6.43, 9.1, 8.44], [2.211, 2.834, 7.244], [4.251, 2.514, 8.816], [6.835, 4.714, 5.099], [5.811, 2.263, 6.001], [2.977, 6.835, 7.319], [6.208, 2.765, 2.188], [3.598, 3.521, 2.914], [0.111, 8.354, 0.664], [9.643, 2.477, 0.112], [2.159, 0.988, 9.152], [0.819, 10.32, 4.142], [1.035, 5.362, 8.029], [3.736, 4.147, 5.406], [9.044, 9.846, 4.628], [6.914, 6.591, 9.177], [6.137, 10.235, 5.771], [9.942, 1.615, 5.5], [6.706, 0.793, 8.044], [0.495, 9.584, 9.022], [7.239, 0.496, 1.17], [4.455, 6.221, 1.087], [0.028, 7.871, 6.728], [4.081, 0.684, 7.19], [3.067, 6.949, 4.688], [3.549, 1.157, 1.844], [8.431, 6.243, 6.686], [8.179, 3.045, 6.601], [1.374, 2.759, 1.4], [5.86, 6.934, 6.031]], "Si": [[0.44, 4.073, 4.237], [5.668, 0.808, 6.786], [0.589, 6.672, 2.913], [1.867, 8.051, 0.6], [0.924, 3.873, 7.258], [3.272, 7.963, 3.41], [3.186, 6.629, 8.971], [9.692, 3.589, 9.573], [0.065, 1.778, 1.164], [7.501, 9.531, 0.757], [2.266, 10.607, 4.876], [3.103, 1.667, 8.046], [4.027, 0.385, 3.229], [7.799, 10.119, 8.312], [1.612, 10.364, 10.062], [2.959, 2.67, 1.636], [7.267, 6.29, 5.488], [8.198, 7.156, 2.626], [6.013, 7.946, 9.435], [6.754, 1.316, 2.479], [9.279, 1.95, 3.98], [0.457, 6.056, 9.419], [6.853, 4.964, 9.019], [5.562, 7.319, 1.551], [3.126, 2.996, 4.43], [9.973, 8.752, 9.848], [6.71, 3.573, 6.322], [4.411, 3.829, 9.673], [9.239, 7.4, 7.48], [9.322, 2.022, 7.048]], "Zr": [[10.367, 9.896, 2.457], [7.194, 9.373, 4.337], [5.624, 4.598, 1.605], [1.386, 6.632, 5.895], [4.518, 5.599, 6.557], [10.286, 9.993, 6.246]]}}, "run_times": ["melt and quench on the learned potential PET-MAD-S 1.6, 6 runs (96 to 99 atoms): 6,480 to 7,630 s each on 4 vCPUs (AMD EPYC).", "r²SCAN+rVV10 relaxation in VASP, 6 runs (96 to 99 atoms): 170 to 270 s each on 16 vCPUs (AMD EPYC, Intel Xeon).", "r²SCAN response to a field in VASP, 4 runs (96 to 99 atoms): 955 to 1,835 s each on 16 vCPUs (AMD EPYC).", "r²SCAN+rVV10 force constants in VASP, 4 runs (96 to 99 atoms): 375 to 426 s each on 16 vCPUs (AMD EPYC, Intel Xeon).", "r²SCAN+rVV10 elastic constants in VASP, 6 runs (96 to 99 atoms): 556 to 1,117 s each on 16 vCPUs (AMD EPYC, Intel Xeon).", "HSE06 levels in VASP, 4 runs (96 to 99 atoms): 94 to 175 s each on 16 vCPUs (AMD EPYC, Intel Xeon).", "r²SCAN optical spectrum in VASP, 4 runs (96 to 99 atoms): 395 to 665 s each on 16 vCPUs (AMD EPYC, Intel Xeon)."]}